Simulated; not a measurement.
{"material": "β-Al₀.₇₅In₀.₅Ga₀.₇₅O₃/β-Al₀.₅Ga₁.₅O₃ on β-Al₀.₅Ga₁.₅O₃(001)", "family": "junctions of β-Ga₂O₃'s alloys", "design": {"substrate": "beta-Al0.5Ga1.5O3", "face": "001", "first": "beta-Al0.75In0.5Ga0.75O3", "second": "beta-Al0.5Ga1.5O3"}, "junction": "β-Al₀.₇₅In₀.₅Ga₀.₇₅O₃/β-Al₀.₅Ga₁.₅O₃ on β-Al₀.₅Ga₁.₅O₃(001)", "structure": "β-gallia", "substrate": "β-Al₀.₅Ga₁.₅O₃", "face": "(001)", "method": {"program": "dft", "version": "0.2.0 for most permittivities and relaxations of superlattices", "settings": "PAW at 520 eV. Each layer is relaxed in r²SCAN as a strained bulk crystal. Its band edges are those of a dielectric-dependent hybrid, which is PBE0 with its share of exact exchange set once to the inverse of the layer's electronic permittivity in r²SCAN. r²SCAN adds the shifts from a finer k-mesh and from spin–orbit coupling. The potentials at the atoms of an r²SCAN superlattice line up the two layers, whose middles are held while the interfaces relax, and the barriers are the mean of its two interfaces'."}, "check_against_measurements": {"summary": "The barrier for electrons was compared with 10 measured junctions of β-(Al,Ga)₂O₃ on β-Ga₂O₃ (Bhuiyan et al., 2020, 2021 and 2023; Wakabayashi et al., 2018), each a valence offset from photoemission plus measured gaps, with up to 52% Al, which was rounded to eighths. Its mean error was 0.07 eV in a value and 0.12 eV in a change between two junctions, but nine of the ten come from one laboratory and are uncertain by 0.15 to 0.2 eV, and four are on (100), which isn't offered here since its calculated value depends by up to 0.2 eV on where the alloy's cell is cut. The barrier for holes, on which the type of alignment rests, failed its check, and the face's effect, alloys with In or more Al, other substrates and the gaps are unchecked.", "properties": {"barrier for electrons": {"bar": "met", "least_change_taken_as_resolved": "0.2 eV"}}, "failed": {"barrier for holes": "an error in a change of 0.133 eV, against a bar of 0.06 and 0.125 for predicting no change"}}, "warnings": "An alloy is one small ordered cell, the interfaces are undoped, and the atoms don't vibrate. Whether a layer could be grown, or would relax its strain, separate or take another structure, is untested.", "definitions": "The barrier for electrons is the second layer's conduction edge less the first's, and that for holes is the first's valence edge less the second's. Of the four methods, the last is the result, and the only one that the check against measurements speaks of. The substrate only sets the lattice in the plane. Strain is positive under tension, against a lattice that in an alloy is interpolated linearly between calculated ones.", "barriers_from_the_first_layer_into_the_second_eV": {"r²SCAN": {"electrons": 0.335, "holes": 0.172}, "HSE06": {"electrons": 0.389, "holes": 0.18}, "dielectric-dependent hybrid": {"electrons": 0.393, "holes": 0.167}, "that hybrid with spin–orbit coupling": {"electrons": 0.393, "holes": 0.167}}, "calculated_alignment": "straddling (type I)", "layers": [{"material": "β-Al₀.₇₅In₀.₅Ga₀.₇₅O₃", "is_an_ordered_model_of_an_alloy": true, "strains_along_the_cell_vectors_in_the_plane_percent": [-2.47, -2.5], "principal_strains_in_the_plane_percent": [-2.5, -2.47], "strain_along_the_growth_percent": 2.15, "mean_bonds_A": {"In–O": 2.123, "Al–O": 1.953, "Al–O in tetrahedra": 1.793, "Ga–O in tetrahedra": 1.83}, "electronic_permittivity_r2scan": 3.54, "share_of_exact_exchange": 0.283, "orbitals_of_the_edges_r2scan": {"valence": {"O 2s": 0.006, "O 2p": 0.97, "Al 3p": 0.01}, "conduction": {"O 2s": 0.274, "O 2p": 0.115, "In 5s": 0.237, "In 5p": 0.019, "Al 3s": 0.087, "Ga 4s": 0.256, "Ga 4p": 0.007}}, "gap_eV": {"r²SCAN": 2.864, "HSE06": 3.932, "dielectric-dependent hybrid": 4.986, "that hybrid with spin–orbit coupling": 4.987}, "structure_before_relaxing_A": {"symbols": ["O", "O", "O", "O", "O", "O", "O", "O", "O", "O", "O", "O", "In", "Al", "In", "Al", "Al", "Ga", "Ga", "Ga"], "cell": [[12.142, 0.0, 0.0], [0.0, 3.007, 0.0], [-1.327022, 0.0, 5.781562]], "positions": [[1.857458, 0.0, 0.635972], [7.928458, 1.5035, 0.635972], [5.681387, 0.0, 1.485862], [11.752387, 1.5035, 1.485862], [9.461525, 0.0, 2.526543], [3.390525, 1.5035, 2.526543], [1.353452, 0.0, 3.25502], [7.424452, 1.5035, 3.25502], [5.13359, 0.0, 4.295701], [-0.93741, 1.5035, 4.295701], [8.95752, 0.0, 5.14559], [2.88652, 1.5035, 5.14559], [7.597035, 0.0, 1.815411], [1.526035, 1.5035, 1.815411], [3.217943, 0.0, 3.966152], [9.288943, 1.5035, 3.966152], [10.77718, 0.0, 1.18522], [4.70618, 1.5035, 1.18522], [0.037797, 0.0, 4.596342], [6.108797, 1.5035, 4.596342]]}, "structure_after_relaxing_A": {"symbols": ["O", "O", "O", "O", "O", "O", "O", "O", "O", "O", "O", "O", "In", "Al", "In", "Al", "Al", "Ga", "Ga", "Ga"], "cell": [[12.142, 0.0, 0.0], [0.0, 3.007, 0.0], [-1.307467, 0.0, 5.817584]], "positions": [[1.705629, -0.0, 0.648658], [8.1269, 1.5035, 0.599447], [5.567562, -0.0, 1.44189], [11.684373, 1.5035, 1.430351], [9.674001, 0.0, 2.650178], [3.231952, 1.5035, 2.34232], [1.182269, -0.0, 3.116082], [7.61618, 1.5035, 3.483634], [5.27612, 0.0, 4.350424], [-0.901854, 1.5035, 4.357311], [9.143305, 0.0, 5.235261], [2.686345, 1.5035, 5.209471], [7.636521, 0.0, 1.945255], [1.350264, 1.5035, 1.754087], [3.215844, -0.0, 3.867316], [9.453747, 1.5035, 4.093526], [10.789216, 0.0, 1.194054], [4.572784, 1.5035, 1.095868], [0.073705, 0.0, 4.645227], [6.260468, 1.5035, 4.71548]]}}, {"material": "β-Al₀.₅Ga₁.₅O₃", "is_an_ordered_model_of_an_alloy": true, "strains_along_the_cell_vectors_in_the_plane_percent": [0.0, 0.0], "principal_strains_in_the_plane_percent": [0.0, 0.0], "strain_along_the_growth_percent": -0.04, "mean_bonds_A": {"Al–O": 1.941, "Ga–O": 1.989, "Ga–O in tetrahedra": 1.843}, "electronic_permittivity_r2scan": 3.56, "share_of_exact_exchange": 0.281, "orbitals_of_the_edges_r2scan": {"valence": {"O 2p": 0.984, "Ga 3d": 0.011}, "conduction": {"O 2s": 0.307, "O 2p": 0.046, "Al 3s": 0.075, "Ga 4s": 0.56, "Ga 4p": 0.012}}, "gap_eV": {"r²SCAN": 3.371, "HSE06": 4.501, "dielectric-dependent hybrid": 5.546, "that hybrid with spin–orbit coupling": 5.547}, "structure_before_relaxing_A": {"symbols": ["O", "O", "O", "O", "O", "O", "O", "O", "O", "O", "O", "O", "Al", "Ga", "Al", "Ga", "Ga", "Ga", "Ga", "Ga"], "cell": [[12.142, 0.0, 0.0], [0.0, 3.007, 0.0], [-1.381025, 0.0, 5.593022]], "positions": [[1.851517, 0.0, 0.615232], [7.922517, 1.5035, 0.615232], [5.667508, 0.0, 1.437407], [11.738508, 1.5035, 1.437407], [9.437926, 0.0, 2.44415], [3.366926, 1.5035, 2.44415], [1.323049, 0.0, 3.148871], [7.394049, 1.5035, 3.148871], [5.093466, 0.0, 4.155615], [-0.977534, 1.5035, 4.155615], [8.909457, 0.0, 4.977789], [2.838457, 1.5035, 4.977789], [7.580078, 0.0, 1.756209], [1.509078, 1.5035, 1.756209], [3.180897, 0.0, 3.836813], [9.251897, 1.5035, 3.836813], [10.76611, 0.0, 1.146569], [4.69511, 1.5035, 1.146569], [-0.005135, 0.0, 4.446452], [6.065865, 1.5035, 4.446452]]}, "structure_after_relaxing_A": {"symbols": ["O", "O", "O", "O", "O", "O", "O", "O", "O", "O", "O", "O", "Al", "Ga", "Al", "Ga", "Ga", "Ga", "Ga", "Ga"], "cell": [[12.142, 0.0, 0.0], [0.0, 3.007, 0.0], [-1.398956, 0.0, 5.590977]], "positions": [[1.877135, 0.0, 0.618716], [7.864359, 1.5035, 0.645407], [5.711244, -0.0, 1.439078], [11.747509, 1.5035, 1.44477], [9.363548, 0.0, 2.403462], [3.390356, 1.5035, 2.484016], [1.379497, -0.0, 3.187515], [7.352688, 1.5035, 3.106961], [5.0318, 0.0, 4.151899], [-1.004464, 1.5035, 4.146208], [8.865909, -0.0, 4.972262], [2.878685, 1.5035, 4.94557], [7.536525, -0.0, 1.753501], [1.518086, 1.5035, 1.78047], [3.20652, 0.0, 3.837476], [9.224958, 1.5035, 3.810507], [10.737857, 0.0, 1.147074], [4.699772, 1.5035, 1.14132], [0.005188, -0.0, 4.443904], [6.043272, 1.5035, 4.449657]]}}], "superlattice": {"thicknesses_A": {"β-Al₀.₅Ga₁.₅O₃": 14.0, "β-Al₀.₇₅In₀.₅Ga₀.₇₅O₃": 14.5}, "atoms_held": [1, 4, 7, 10, 13, 16, 19, 21, 23, 25, 26, 28, 31, 34, 37, 39, 41, 44, 46, 48, 51, 53, 54, 56, 58, 60, 63, 66, 69, 72, 75, 78, 80, 82, 85, 88, 91, 93, 95, 98], "structure_before_relaxing_A": {"symbols": ["O", "O", "O", "O", "O", "O", "O", "O", "O", "O", "O", "O", "O", "O", "O", "O", "O", "O", "O", "O", "O", "O", "O", "O", "O", "O", "O", "O", "O", "O", "Al", "Al", "Al", "Ga", "Ga", "Ga", "Al", "Al", "Ga", "Ga", "Ga", "Ga", "Ga", "Ga", "Ga", "Ga", "Ga", "Ga", "Ga", "Ga", "O", "O", "O", "O", "O", "O", "O", "O", "O", "O", "O", "O", "O", "O", "O", "O", "O", "O", "O", "O", "O", "O", "O", "O", "O", "O", "O", "O", "O", "O", "In", "In", "Al", "Al", "In", "In", "In", "Al", "Al", "Al", "Al", "Al", "Ga", "Ga", "Ga", "Ga", "Ga", "Ga", "Ga", "Ga"], "cell": [[12.142, 0.0, 0.0], [0.0, 3.007, 0.0], [5.375942, 0.0, 28.521402]], "positions": [[1.877135, 0.0, 0.618716], [12.620179, 0.0, 6.209693], [11.221223, 0.0, 11.80067], [7.864359, 1.5035, 0.645407], [6.465403, 1.5035, 6.236384], [5.066447, 1.5035, 11.827361], [5.711244, 0.0, 1.439078], [4.312288, 0.0, 7.030055], [2.913332, 0.0, 12.621032], [11.747509, 1.5035, 1.44477], [10.348553, 1.5035, 7.035747], [8.949597, 1.5035, 12.626724], [9.363548, 0.0, 2.403462], [7.964592, 0.0, 7.994439], [6.565636, 0.0, 13.585416], [3.390356, 1.5035, 2.484016], [1.9914, 1.5035, 8.074993], [12.734444, 1.5035, 13.66597], [1.379497, 0.0, 3.187515], [12.122541, 0.0, 8.778492], [7.352688, 1.5035, 3.106961], [5.953732, 1.5035, 8.697938], [5.0318, 0.0, 4.151899], [3.632844, 0.0, 9.742876], [11.137536, 1.5035, 4.146208], [9.73858, 1.5035, 9.737185], [8.865909, 0.0, 4.972262], [7.466953, 0.0, 10.563239], [2.878685, 1.5035, 4.94557], [13.621729, 1.5035, 10.536547], [7.536525, 0.0, 1.753501], [6.137569, 0.0, 7.344478], [4.738613, 0.0, 12.935455], [1.518086, 1.5035, 1.78047], [12.26113, 1.5035, 7.371447], [10.862174, 1.5035, 12.962424], [3.20652, 0.0, 3.837476], [1.807564, 0.0, 9.428453], [9.224958, 1.5035, 3.810507], [7.826002, 1.5035, 9.401484], [10.737857, 0.0, 1.147074], [9.338901, 0.0, 6.738051], [7.939945, 0.0, 12.329028], [4.699772, 1.5035, 1.14132], [3.300816, 1.5035, 6.732297], [14.04386, 1.5035, 12.323274], [12.147188, 0.0, 4.443904], [10.748232, 0.0, 10.034881], [6.043272, 1.5035, 4.449657], [4.644316, 1.5035, 10.040634], [9.696505, 0.0, 17.534892], [8.389038, 0.0, 23.352477], [3.975776, 1.5035, 17.485682], [14.810309, 1.5035, 23.303266], [13.558438, 0.0, 18.328124], [12.250971, 0.0, 24.145708], [7.533249, 1.5035, 18.316586], [6.225782, 1.5035, 24.13417], [5.522877, 0.0, 19.536412], [16.35741, 0.0, 25.353997], [11.222828, 1.5035, 19.228554], [9.915361, 1.5035, 25.046138], [10.480612, 0.0, 14.184732], [9.173145, 0.0, 20.002316], [7.865678, 0.0, 25.8199], [4.772523, 1.5035, 14.552284], [15.607056, 1.5035, 20.369868], [14.299589, 1.5035, 26.187453], [14.574463, 0.0, 15.419074], [13.266996, 0.0, 21.236658], [11.959529, 0.0, 27.054242], [8.396489, 1.5035, 15.425961], [7.089022, 1.5035, 21.243546], [5.781555, 1.5035, 27.06113], [6.299648, 0.0, 16.303912], [4.992181, 0.0, 22.121496], [15.826714, 0.0, 27.93908], [11.984688, 1.5035, 16.278121], [10.677221, 1.5035, 22.095706], [9.369754, 1.5035, 27.913289], [15.627397, 0.0, 18.83149], [14.31993, 0.0, 24.649074], [9.34114, 1.5035, 18.640322], [8.033673, 1.5035, 24.457906], [12.514187, 0.0, 14.935966], [11.20672, 0.0, 20.75355], [9.899253, 0.0, 26.571134], [6.61009, 1.5035, 15.162176], [5.302623, 1.5035, 20.97976], [16.137156, 1.5035, 26.797344], [6.638092, 0.0, 18.080288], [5.330625, 0.0, 23.897872], [12.56366, 1.5035, 17.982102], [11.256193, 1.5035, 23.799686], [9.372048, 0.0, 15.713878], [8.064581, 0.0, 21.531462], [6.757114, 0.0, 27.349046], [3.416811, 1.5035, 15.78413], [14.251344, 1.5035, 21.601715], [12.943877, 1.5035, 27.419298]]}, "structure_after_relaxing_A": {"symbols": ["O", "O", "O", "O", "O", "O", "O", "O", "O", "O", "O", "O", "O", "O", "O", "O", "O", "O", "O", "O", "O", "O", "O", "O", "O", "O", "O", "O", "O", "O", "Al", "Al", "Al", "Ga", "Ga", "Ga", "Al", "Al", "Ga", "Ga", "Ga", "Ga", "Ga", "Ga", "Ga", "Ga", "Ga", "Ga", "Ga", "Ga", "O", "O", "O", "O", "O", "O", "O", "O", "O", "O", "O", "O", "O", "O", "O", "O", "O", "O", "O", "O", "O", "O", "O", "O", "O", "O", "O", "O", "O", "O", "In", "In", "Al", "Al", "In", "In", "In", "Al", "Al", "Al", "Al", "Al", "Ga", "Ga", "Ga", "Ga", "Ga", "Ga", "Ga", "Ga"], "cell": [[12.142, 0.0, 0.0], [0.0, 3.007, 0.0], [5.375942, 0.0, 28.521402]], "positions": [[1.828012, -0.0, 0.577415], [12.620179, 0.0, 6.209693], [11.178182, -0.0, 11.780862], [7.927178, 1.5035, 0.703262], [6.465403, 1.5035, 6.236384], [5.114424, 1.5035, 11.871422], [5.752115, 0.0, 1.405569], [4.312288, 0.0, 7.030055], [3.000385, 0.0, 12.714523], [11.722949, 1.5035, 1.455077], [10.348553, 1.5035, 7.035747], [8.892462, 1.5035, 12.564628], [9.386745, 0.0, 2.409825], [7.964592, 0.0, 7.994439], [6.631373, -0.0, 13.7113], [3.378078, 1.5035, 2.490269], [1.9914, 1.5035, 8.074993], [12.750601, 1.5035, 13.490274], [1.37301, 0.0, 3.174599], [12.122541, 0.0, 8.778492], [7.3594, 1.5035, 3.118988], [5.953732, 1.5035, 8.697938], [5.032328, 0.0, 4.126079], [3.632844, 0.0, 9.742876], [11.142132, 1.5035, 4.164449], [9.73858, 1.5035, 9.737185], [8.865909, 0.0, 4.972262], [7.434679, -0.0, 10.557941], [2.878685, 1.5035, 4.94557], [13.661373, 1.5035, 10.537554], [7.567037, -0.0, 1.805563], [6.137569, 0.0, 7.344478], [4.851146, 0.0, 13.023703], [1.497316, 1.5035, 1.739648], [12.26113, 1.5035, 7.371447], [10.770164, 1.5035, 12.917716], [3.18695, -0.0, 3.836377], [1.807564, 0.0, 9.428453], [9.252016, 1.5035, 3.815539], [7.826002, 1.5035, 9.401484], [10.735849, 0.0, 1.092307], [9.338901, 0.0, 6.738051], [7.890224, -0.0, 12.342952], [4.710897, 1.5035, 1.200491], [3.300816, 1.5035, 6.732297], [14.163589, 1.5035, 12.289313], [12.147188, 0.0, 4.443904], [10.736327, -0.0, 10.0237], [6.043272, 1.5035, 4.449657], [4.664605, 1.5035, 10.067993], [9.66979, -0.0, 17.527462], [8.389038, 0.0, 23.352477], [4.044459, 1.5035, 17.496325], [14.810309, 1.5035, 23.303266], [13.558438, 0.0, 18.328124], [12.247068, 0.0, 24.107098], [7.533249, 1.5035, 18.316586], [6.230462, 1.5035, 24.157624], [5.522877, 0.0, 19.536412], [16.349273, 0.0, 25.330954], [11.222828, 1.5035, 19.228554], [9.92545, 1.5035, 25.070721], [10.558668, -0.0, 14.293802], [9.173145, 0.0, 20.002316], [7.886081, 0.0, 25.83402], [4.732902, 1.5035, 14.385677], [15.607056, 1.5035, 20.369868], [14.281907, 1.5035, 26.163032], [14.635168, -0.0, 15.55191], [13.266996, 0.0, 21.236658], [12.012955, 0.0, 26.996354], [8.336635, 1.5035, 15.367635], [7.089022, 1.5035, 21.243546], [5.748331, 1.5035, 27.080488], [6.241131, -0.0, 16.2843], [4.992181, 0.0, 22.121496], [15.748555, 0.0, 27.818794], [11.988924, 1.5035, 16.304625], [10.677221, 1.5035, 22.095706], [9.486216, 1.5035, 27.998953], [15.627397, 0.0, 18.83149], [14.280478, -0.0, 24.636228], [9.34114, 1.5035, 18.640322], [8.05854, 1.5035, 24.461253], [12.615072, 0.0, 15.007735], [11.20672, 0.0, 20.75355], [9.926701, -0.0, 26.63031], [6.519568, 1.5035, 15.131134], [5.302623, 1.5035, 20.97976], [16.118761, 1.5035, 26.69464], [6.61879, -0.0, 18.073796], [5.330625, 0.0, 23.897872], [12.574204, 1.5035, 17.993871], [11.256193, 1.5035, 23.799686], [9.32896, -0.0, 15.718565], [8.064581, 0.0, 21.531462], [6.746799, 0.0, 27.30976], [3.510708, 1.5035, 15.764851], [14.251344, 1.5035, 21.601715], [12.955446, 1.5035, 27.455697]]}}, "run_times": ["r²SCAN relaxation of a strained layer in the DFT code, 2 runs (20 atoms): 17 to 31 s each on 16 vCPUs (AMD EPYC).", "r²SCAN bands and permittivity of a strained layer in the DFT code, 2 runs (20 atoms): 79 to 192 s each on 16 vCPUs (AMD EPYC, Intel Xeon).", "r²SCAN, HSE06, dielectric-dependent hybrid and spin–orbit levels of a strained layer in the DFT code, 2 runs (20 atoms): 54 to 152 s each on 16 vCPUs (AMD EPYC, Intel Xeon).", "r²SCAN relaxation of the superlattice (100 atoms): 75 s on 16 vCPUs (AMD EPYC)."]}